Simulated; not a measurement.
{"material": "amorphous B₀.₉Al₀.₁O₁.₅ on Si", "family": "amorphous insulators on silicon, germanium and other cubic channels", "design": {"channel": "Si", "host": "B", "guest": "Al", "share": 0.1, "nitrogen": 0}, "what": "one periodic stack of amorphous B₀.₉Al₀.₁O₁.₅ and Si(001), with two interfaces", "formula": "Al6B52O103Si88", "method": "A stack is periodic, with two abrupt interfaces on Si(001), and has no native oxide, interlayer, hydrogen or fixed charge. The insulator has just enough extra anions to take the electrons of the faces' cut bonds. The insulator was melted and quenched between the faces by the learned potential PET-MAD, with every mass set to 25 u, under restraints that keep the channel whole, its back bonds free of anions, the anions apart and the film unpolarised. Then r²SCAN relaxed it for up to about eight steps at one k-point, with the channel's inner planes held, and lined up the two sides by the potentials at their atoms. The insulator's edges are medians over 6 cells of the glass alone, which PET-MAD quenched and r²SCAN relaxed. They are from PBE0 with 1/ε∞ of exact exchange, in one snapshot of PET-MAD's zero-point and 300 K vibrations. The channel's edges are HSE06's at r²SCAN's lattice, with the valence edge raised as spin–orbit coupling raises r²SCAN's. The code is our DFT code, but for the channel's lattice and spin–orbit shift and the glass's ε∞, which are VASP's.", "check_against_measurements": {"summary": "This method failed its check, against internal photoemission from one group on 12 channels and photoemission from seven groups on silicon. Between channels, a change in the insulator's conduction edge over the channel's valence edge was 0.68 eV off (root mean square), where 0.5 was allowed and predicting no change gives 0.70. A change of insulator was 0.69 eV off for electrons, against 0.64, and 0.87 for holes, against 0.92. Without silica, both were about twice as far off as predicting no change. Against internal photoemission, the conduction edges of insulators other than silica lay 0.5 eV too low on silicon, on average, and 0.5 eV too high on germanium. Barriers for holes were 0.7 eV too high on average, and Al₂O₃'s and HfO₂'s on silicon 0.9 to 2.3 eV too high. Nine of the alloy channels weren't compared, SiGe among them. The channel's gap, which the barrier for electrons subtracts, is unchecked, as are the density, the permittivity and the bonds.", "properties": {}}, "caveats": ["The potential feels no long-range field, and it sets where the ions near the interface end up, and so the interface's dipole. Melting eight pairs again in r²SCAN moved their mean barriers by up to 0.7 eV, and the standard errors leave that out.", "A stack has a gap if r²SCAN gives it over 0.3 eV at its one k-point. The others are averaged in, and the mean is unsound if they are the majority.", "By our own rule, a cell is partly crystallised if its cations' strongest Bragg peak is over half a perfect crystal's. Glassy ones have 0.15 to 0.4 of it, and some lie between.", "The hybrid's gaps of these glasses can miss those of real films by about 2 eV either way. Silica's is 9.9 eV against a measured 8.9 (Afanas'ev and Stesmans, 2000)."], "this_stack": {"electron_barrier_ev": 2.646, "hole_barrier_ev": 6.269, "r2scan_gap_at_one_k_point_ev": 0.452}, "mean_of_all_stacks": {"electron_barrier_ev": 2.492, "hole_barrier_ev": 6.423, "percent_with_a_gap": 90.0}, "partly_crystallised": false, "strongest_bragg_peak_of_the_cations": 0.144, "mean_atom_of_the_channel_faces": {"bonds_to_insulator_anions": 1.938, "bonds_to_insulator_cations": 0.0, "bonds_along_the_face": 0.125, "share_with_under_four_bonds": 0.0}, "largest_force_left_ev_angstrom": 0.358, "quench_ps": 13.8, "structure_from_learned_potential": {"lattice_angstrom": [[10.88, 0.0, 0.0], [0.0, 10.88, 0.0], [0.0, 0.0, 34.471]], "sites_fractional": [["Si", 0.0155, 0.0076, 0.3948], ["Si", 0.2212, 0.219, 0.3929], ["Si", 0.987, 0.4945, 0.3925], ["Si", 0.2695, 0.7555, 0.3866], ["Si", 0.4393, 0.9766, 0.412], ["Si", 0.7814, 0.2879, 0.3909], ["Si", 0.5381, 0.5354, 0.3897], ["Si", 0.705, 0.6867, 0.3943], ["Si", 0.1268, 0.3751, 0.3553], ["Si", 0.3783, 0.1132, 0.359], ["Si", 0.1272, 0.8767, 0.3528], ["Si", 0.3838, 0.6195, 0.3503], ["Si", 0.6289, 0.379, 0.3529], ["Si", 0.8797, 0.1266, 0.3565], ["Si", 0.6475, 0.8496, 0.3531], ["Si", 0.8703, 0.6268, 0.3535], ["Si", 0.9999, 0.2517, 0.3154], ["Si", 0.2539, 0.0008, 0.3152], ["Si", 0.999, 0.7519, 0.3156], ["Si", 0.2506, 0.4964, 0.315], ["Si", 0.499, 0.2458, 0.3179], ["Si", 0.7526, 0.0021, 0.3176], ["Si", 0.5027, 0.7529, 0.314], ["Si", 0.7512, 0.5013, 0.3134], ["Si", 0.125, 0.125, 0.2762], ["Si", 0.375, 0.375, 0.2762], ["Si", 0.125, 0.625, 0.2762], ["Si", 0.375, 0.875, 0.2762], ["Si", 0.625, 0.125, 0.2762], ["Si", 0.875, 0.375, 0.2762], ["Si", 0.625, 0.625, 0.2762], ["Si", 0.875, 0.875, 0.2762], ["Si", 0.0, 0.0, 0.2367], ["Si", 0.25, 0.25, 0.2367], ["Si", 0.0, 0.5, 0.2367], ["Si", 0.25, 0.75, 0.2367], ["Si", 0.5, 0.0, 0.2367], ["Si", 0.75, 0.25, 0.2367], ["Si", 0.5, 0.5, 0.2367], ["Si", 0.75, 0.75, 0.2367], ["Si", 0.125, 0.375, 0.1973], ["Si", 0.375, 0.125, 0.1973], ["Si", 0.125, 0.875, 0.1973], ["Si", 0.375, 0.625, 0.1973], ["Si", 0.625, 0.375, 0.1973], ["Si", 0.875, 0.125, 0.1973], ["Si", 0.625, 0.875, 0.1973], ["Si", 0.875, 0.625, 0.1973], ["Si", 0.0, 0.25, 0.1578], ["Si", 0.25, 0.0, 0.1578], ["Si", 0.0, 0.75, 0.1578], ["Si", 0.25, 0.5, 0.1578], ["Si", 0.5, 0.25, 0.1578], ["Si", 0.75, 0.0, 0.1578], ["Si", 0.5, 0.75, 0.1578], ["Si", 0.75, 0.5, 0.1578], ["Si", 0.125, 0.125, 0.1184], ["Si", 0.375, 0.375, 0.1184], ["Si", 0.125, 0.625, 0.1184], ["Si", 0.375, 0.875, 0.1184], ["Si", 0.625, 0.125, 0.1184], ["Si", 0.875, 0.375, 0.1184], ["Si", 0.625, 0.625, 0.1184], ["Si", 0.875, 0.875, 0.1184], ["Si", 0.9998, 0.0036, 0.0772], ["Si", 0.2426, 0.2536, 0.0771], ["Si", 0.0022, 0.5028, 0.0787], ["Si", 0.2525, 0.7485, 0.0776], ["Si", 0.5017, 0.9977, 0.0769], ["Si", 0.7491, 0.2466, 0.0791], ["Si", 0.4993, 0.5, 0.0808], ["Si", 0.7489, 0.7535, 0.0798], ["Si", 0.1197, 0.3852, 0.035], ["Si", 0.3706, 0.1241, 0.0397], ["Si", 0.1247, 0.8727, 0.0388], ["Si", 0.3857, 0.6236, 0.0392], ["Si", 0.6216, 0.3741, 0.0426], ["Si", 0.8724, 0.1314, 0.0365], ["Si", 0.6324, 0.8727, 0.0365], ["Si", 0.8769, 0.6321, 0.0418], ["Si", 0.953, 0.2967, 0.9983], ["Si", 0.2457, 0.9998, 0.9993], ["Si", 0.9793, 0.7693, 0.9993], ["Si", 0.2806, 0.4866, 0.9981], ["Si", 0.4769, 0.2726, 0.0035], ["Si", 0.7761, 0.9805, 0.996], ["Si", 0.5455, 0.7088, 0.9997], ["Si", 0.7486, 0.503, 0.0069], ["O", 0.3317, 0.0096, 0.5201], ["O", 0.1746, 0.3418, 0.7511], ["O", 0.7541, 0.5019, 0.6221], ["B", 0.1674, 0.2589, 0.6552], ["O", 0.022, 0.5648, 0.4328], ["B", 0.776, 0.6265, 0.543], ["O", 0.2879, 0.0787, 0.8701], ["O", 0.6015, 0.2368, 0.4874], ["O", 0.4864, 0.7678, 0.9604], ["B", 0.7409, 0.1607, 0.6554], ["B", 0.187, 0.172, 0.5924], ["O", 0.2139, 0.7736, 0.5331], ["O", 0.1052, 0.517, 0.9114], ["B", 0.945, 0.4732, 0.6973], ["O", 0.6894, 0.8834, 0.5526], ["B", 0.5953, 0.2796, 0.615], ["O", 0.2318, 0.2096, 0.8026], ["O", 0.2999, 0.6417, 0.5814], ["O", 0.1194, 0.1157, 0.4052], ["O", 0.4816, 0.5017, 0.4326], ["O", 0.7433, 0.8466, 0.6187], ["O", 0.6894, 0.4733, 0.8833], ["O", 0.6266, 0.7503, 0.714], ["B", 0.0772, 0.8952, 0.6843], ["O", 0.9799, 0.8004, 0.8168], ["O", 0.7551, 0.7888, 0.7669], ["O", 0.8473, 0.5486, 0.9242], ["O", 0.1447, 0.0927, 0.9795], ["B", 0.256, 0.2847, 0.4705], ["B", 0.0758, 0.0644, 0.6383], ["B", 0.1013, 0.0726, 0.7321], ["O", 0.6184, 0.4971, 0.6768], ["O", 0.9456, 0.9256, 0.424], ["B", 0.6963, 0.9423, 0.6401], ["O", 0.1708, 0.7663, 0.7809], ["B", 0.7288, 0.3949, 0.7668], ["B", 0.8303, 0.5638, 0.802], ["O", 0.3585, 0.1592, 0.9315], ["O", 0.9056, 0.3186, 0.8589], ["O", 0.7402, 0.5095, 0.5524], ["O", 0.7344, 0.0992, 0.8881], ["O", 0.0206, 0.5706, 0.6963], ["B", 0.7343, 0.4833, 0.6604], ["O", 0.4368, 0.2115, 0.5289], ["O", 0.6715, 0.2409, 0.8392], ["B", 0.3167, 0.9675, 0.4831], ["O", 0.6467, 0.6011, 0.9863], ["O", 0.2627, 0.1815, 0.5614], ["O", 0.327, 0.9191, 0.9687], ["O", 0.5046, 0.7326, 0.6579], ["O", 0.6186, 0.8578, 0.8732], ["B", 0.2817, 0.498, 0.5038], ["B", 0.3782, 0.6867, 0.8939], ["O", 0.5996, 0.0403, 0.8355], ["B", 0.0899, 0.8301, 0.8046], ["Al", 0.4641, 0.5824, 0.6669], ["O", 0.0039, 0.2436, 0.9568], ["B", 0.4883, 0.5522, 0.4691], ["B", 0.7084, 0.4587, 0.5873], ["O", 0.5876, 0.9602, 0.42], ["O", 0.9861, 0.7249, 0.8809], ["O", 0.2373, 0.8765, 0.4728], ["O", 0.2001, 0.56, 0.526], ["B", 0.8422, 0.7139, 0.7504], ["O", 0.6258, 0.9077, 0.4873], ["O", 0.7872, 0.6613, 0.5049], ["O", 0.4919, 0.6769, 0.8784], ["O", 0.2651, 0.5546, 0.9569], ["B", 0.6495, 0.8155, 0.7471], ["O", 0.8274, 0.4664, 0.6862], ["B", 0.004, 0.6958, 0.6997], ["Al", 0.9871, 0.6212, 0.9204], ["O", 0.8627, 0.6208, 0.8347], ["B", 0.6753, 0.0583, 0.9204], ["B", 0.2095, 0.227, 0.7654], ["O", 0.3916, 0.5524, 0.4938], ["O", 0.3513, 0.895, 0.7663], ["O", 0.2456, 0.1795, 0.4909], ["B", 0.1043, 0.6544, 0.4437], ["B", 0.1277, 0.3525, 0.7156], ["O", 0.547, 0.0557, 0.9183], ["B", 0.4802, 0.1407, 0.9378], ["O", 0.8876, 0.3872, 0.4025], ["O", 0.3376, 0.794, 0.9126], ["O", 0.1044, 0.0827, 0.5997], ["B", 0.2445, 0.8694, 0.7823], ["O", 0.8444, 0.3977, 0.9881], ["B", 0.2695, 0.13, 0.9049], ["B", 0.6675, 0.1278, 0.8543], ["O", 0.2768, 0.2828, 0.4312], ["O", 0.8223, 0.1646, 0.6842], ["O", 0.1922, 0.3467, 0.6818], ["B", 0.642, 0.9541, 0.5248], ["B", 0.9434, 0.715, 0.8459], ["O", 0.6295, 0.3611, 0.5855], ["B", 0.5507, 0.1699, 0.5165], ["B", 0.7435, 0.5655, 0.9038], ["Al", 0.1847, 0.0933, 0.8328], ["O", 0.3868, 0.0204, 0.4535], ["O", 0.6199, 0.9162, 0.6701], ["O", 0.7622, 0.4538, 0.8042], ["O", 0.4536, 0.5262, 0.715], ["Al", 0.3937, 0.2842, 0.5751], ["O", 0.7297, 0.0593, 0.6317], ["O", 0.6766, 0.2649, 0.6452], ["O", 0.5397, 0.2108, 0.9651], ["O", 0.0942, 0.7146, 0.4776], ["O", 0.4719, 0.8743, 0.8223], ["O", 0.7946, 0.2993, 0.7565], ["O", 0.8014, 0.7074, 0.5719], ["Al", 0.8896, 0.2253, 0.7243], ["O", 0.5918, 0.6089, 0.4819], ["O", 0.7109, 0.2766, 0.4321], ["O", 0.9959, 0.362, 0.7112], ["O", 0.3831, 0.8434, 0.4015], ["O", 0.7365, 0.0285, 0.9532], ["O", 0.212, 0.1292, 0.7391], ["O", 0.9952, 0.1254, 0.7434], ["O", 0.3757, 0.3732, 0.9893], ["B", 0.102, 0.168, 0.9507], ["O", 0.6344, 0.4496, 0.7479], ["B", 0.2193, 0.5522, 0.9192], ["B", 0.6001, 0.7376, 0.885], ["O", 0.4857, 0.2255, 0.6115], ["B", 0.9685, 0.2237, 0.8536], ["O", 0.2037, 0.6726, 0.4195], ["O", 0.1643, 0.9441, 0.8073], ["O", 0.8809, 0.8771, 0.9872], ["B", 0.7058, 0.6562, 0.4753], ["O", 0.0861, 0.7692, 0.6822], ["O", 0.8629, 0.5985, 0.7653], ["B", 0.5644, 0.9245, 0.845], ["O", 0.7414, 0.7028, 0.4397], ["O", 0.6043, 0.0712, 0.5332], ["O", 0.3884, 0.5149, 0.6299], ["O", 0.3603, 0.435, 0.5674], ["O", 0.1081, 0.9545, 0.7172], ["O", 0.0307, 0.7037, 0.9617], ["O", 0.0441, 0.9516, 0.6501], ["B", 0.6475, 0.9789, 0.4556], ["B", 0.2378, 0.6589, 0.5477], ["O", 0.0295, 0.1296, 0.8445], ["O", 0.0926, 0.1606, 0.6641], ["O", 0.9064, 0.7498, 0.7186], ["Al", 0.7505, 0.3701, 0.8525], ["B", 0.3823, 0.8278, 0.9476], ["B", 0.5798, 0.7997, 0.6799], ["B", 0.6821, 0.1961, 0.46], ["B", 0.3124, 0.1362, 0.523], ["B", 0.3493, 0.5295, 0.5931], ["O", 0.24, 0.3936, 0.4877], ["O", 0.7236, 0.078, 0.4583], ["O", 0.5669, 0.8998, 0.7604], ["O", 0.2149, 0.265, 0.6186], ["B", 0.5692, 0.4867, 0.7167], ["O", 0.1513, 0.1666, 0.9146], ["B", 0.4666, 0.8916, 0.7835], ["O", 0.2986, 0.5917, 0.8904], ["B", 0.1798, 0.7892, 0.4952], ["B", 0.7457, 0.8156, 0.5809], ["O", 0.6975, 0.6844, 0.9018]]}, "structure_after_r2scan": {"lattice_angstrom": [[10.88, 0.0, 0.0], [0.0, 10.88, 0.0], [0.0, 0.0, 34.471]], "sites_fractional": [["Si", 0.0162, 0.0163, 0.3982], ["Si", 0.214, 0.2316, 0.393], ["Si", 0.9792, 0.4946, 0.3926], ["Si", 0.2654, 0.7589, 0.3889], ["Si", 0.4196, 0.9897, 0.4121], ["Si", 0.7812, 0.2854, 0.3932], ["Si", 0.5457, 0.5463, 0.3907], ["Si", 0.7094, 0.6992, 0.394], ["Si", 0.1203, 0.3809, 0.3541], ["Si", 0.3687, 0.1215, 0.3584], ["Si", 0.1227, 0.8802, 0.3557], ["Si", 0.3829, 0.6231, 0.353], ["Si", 0.6286, 0.38, 0.3559], ["Si", 0.8804, 0.1284, 0.3579], ["Si", 0.6467, 0.8548, 0.3519], ["Si", 0.8683, 0.6291, 0.3524], ["Si", 0.9977, 0.2511, 0.3153], ["Si", 0.2498, 0.9986, 0.3158], ["Si", 0.0013, 0.7541, 0.3159], ["Si", 0.2523, 0.4994, 0.3154], ["Si", 0.5, 0.2485, 0.3185], ["Si", 0.7543, 0.0066, 0.3175], ["Si", 0.5009, 0.7524, 0.3144], ["Si", 0.749, 0.499, 0.3138], ["Si", 0.125, 0.125, 0.2762], ["Si", 0.375, 0.375, 0.2762], ["Si", 0.125, 0.625, 0.2762], ["Si", 0.375, 0.875, 0.2762], ["Si", 0.625, 0.125, 0.2762], ["Si", 0.875, 0.375, 0.2762], ["Si", 0.625, 0.625, 0.2762], ["Si", 0.875, 0.875, 0.2762], ["Si", 0.0, 0.0, 0.2367], ["Si", 0.25, 0.25, 0.2367], ["Si", 0.0, 0.5, 0.2367], ["Si", 0.25, 0.75, 0.2367], ["Si", 0.5, 0.0, 0.2367], ["Si", 0.75, 0.25, 0.2367], ["Si", 0.5, 0.5, 0.2367], ["Si", 0.75, 0.75, 0.2367], ["Si", 0.125, 0.375, 0.1973], ["Si", 0.375, 0.125, 0.1973], ["Si", 0.125, 0.875, 0.1973], ["Si", 0.375, 0.625, 0.1973], ["Si", 0.625, 0.375, 0.1973], ["Si", 0.875, 0.125, 0.1973], ["Si", 0.625, 0.875, 0.1973], ["Si", 0.875, 0.625, 0.1973], ["Si", 0.0, 0.25, 0.1578], ["Si", 0.25, 0.0, 0.1578], ["Si", 0.0, 0.75, 0.1578], ["Si", 0.25, 0.5, 0.1578], ["Si", 0.5, 0.25, 0.1578], ["Si", 0.75, 0.0, 0.1578], ["Si", 0.5, 0.75, 0.1578], ["Si", 0.75, 0.5, 0.1578], ["Si", 0.125, 0.125, 0.1184], ["Si", 0.375, 0.375, 0.1184], ["Si", 0.125, 0.625, 0.1184], ["Si", 0.375, 0.875, 0.1184], ["Si", 0.625, 0.125, 0.1184], ["Si", 0.875, 0.375, 0.1184], ["Si", 0.625, 0.625, 0.1184], ["Si", 0.875, 0.875, 0.1184], ["Si", 0.9995, 0.0025, 0.0776], ["Si", 0.2436, 0.2522, 0.0778], ["Si", 0.0025, 0.5019, 0.0793], ["Si", 0.2529, 0.7477, 0.0783], ["Si", 0.5021, 0.9964, 0.0776], ["Si", 0.7494, 0.2455, 0.0796], ["Si", 0.4994, 0.4991, 0.0811], ["Si", 0.7488, 0.7535, 0.0801], ["Si", 0.1196, 0.3819, 0.0362], ["Si", 0.3706, 0.1214, 0.0406], ["Si", 0.1234, 0.8691, 0.0396], ["Si", 0.3833, 0.6217, 0.0398], ["Si", 0.6206, 0.371, 0.0433], ["Si", 0.8709, 0.129, 0.0368], ["Si", 0.6302, 0.8714, 0.0367], ["Si", 0.876, 0.6301, 0.0429], ["Si", 0.9535, 0.2942, 0.0002], ["Si", 0.2446, 0.9967, 0.0016], ["Si", 0.9771, 0.7661, 0.0008], ["Si", 0.2792, 0.4813, 0.0002], ["Si", 0.4763, 0.2694, 0.0049], ["Si", 0.775, 0.9777, 0.997], ["Si", 0.5438, 0.7056, 0.0013], ["Si", 0.7477, 0.5006, 0.0088], ["O", 0.2859, 0.0402, 0.5178], ["O", 0.1383, 0.2984, 0.7541], ["O", 0.7551, 0.5298, 0.6228], ["B", 0.1408, 0.2532, 0.6564], ["O", 0.0174, 0.5681, 0.4323], ["B", 0.7981, 0.6674, 0.5425], ["O", 0.2865, 0.0652, 0.8728], ["O", 0.5992, 0.2281, 0.4898], ["O", 0.4827, 0.762, 0.9615], ["B", 0.7168, 0.2173, 0.6506], ["B", 0.1751, 0.1914, 0.5916], ["O", 0.1741, 0.7948, 0.5324], ["O", 0.0935, 0.5063, 0.9148], ["B", 0.9204, 0.4625, 0.6977], ["O", 0.6376, 0.8588, 0.5487], ["B", 0.5855, 0.3376, 0.6093], ["O", 0.2308, 0.1673, 0.7998], ["O", 0.2779, 0.6703, 0.5788], ["O", 0.1194, 0.1271, 0.4086], ["O", 0.4986, 0.518, 0.4353], ["O", 0.7559, 0.9376, 0.6018], ["O", 0.6806, 0.4612, 0.8853], ["O", 0.6586, 0.8484, 0.6951], ["B", 0.0369, 0.8838, 0.6764], ["O", 0.9548, 0.7955, 0.8189], ["O", 0.7056, 0.766, 0.757], ["O", 0.8352, 0.5438, 0.9262], ["O", 0.1435, 0.0897, 0.9818], ["B", 0.2698, 0.3212, 0.4679], ["B", 0.0699, 0.0588, 0.633], ["B", 0.0348, 0.0506, 0.7301], ["O", 0.6093, 0.5341, 0.6757], ["O", 0.9514, 0.9462, 0.4314], ["B", 0.6818, 0.0157, 0.6218], ["O", 0.1375, 0.7634, 0.7785], ["B", 0.695, 0.4072, 0.7664], ["B", 0.8046, 0.5652, 0.8031], ["O", 0.3569, 0.1522, 0.9336], ["O", 0.892, 0.3143, 0.8533], ["O", 0.7718, 0.5487, 0.5533], ["O", 0.7284, 0.0848, 0.8868], ["O", 0.9974, 0.558, 0.6949], ["B", 0.7159, 0.4782, 0.6577], ["O", 0.423, 0.2236, 0.5276], ["O", 0.6552, 0.2308, 0.8409], ["B", 0.2842, 0.9904, 0.4812], ["O", 0.6456, 0.5989, 0.988], ["O", 0.2446, 0.219, 0.5603], ["O", 0.3257, 0.9155, 0.9707], ["O", 0.4967, 0.78, 0.6542], ["O", 0.6098, 0.8453, 0.8712], ["B", 0.3455, 0.531, 0.5005], ["B", 0.3646, 0.6797, 0.8962], ["O", 0.5973, 0.0266, 0.8328], ["B", 0.0649, 0.8216, 0.806], ["Al", 0.4624, 0.6299, 0.6636], ["O", 0.0049, 0.2415, 0.9583], ["B", 0.5452, 0.5485, 0.4709], ["B", 0.7211, 0.4992, 0.5855], ["O", 0.569, 0.9839, 0.42], ["O", 0.9761, 0.7104, 0.8815], ["O", 0.21, 0.8946, 0.4717], ["O", 0.2559, 0.6096, 0.5119], ["B", 0.8067, 0.7011, 0.7456], ["O", 0.5826, 0.899, 0.4841], ["O", 0.8096, 0.7025, 0.5049], ["O", 0.477, 0.6703, 0.8794], ["O", 0.2577, 0.5476, 0.9588], ["B", 0.6318, 0.8366, 0.7332], ["O", 0.805, 0.4519, 0.6858], ["B", 0.9714, 0.6821, 0.6949], ["Al", 0.9771, 0.6125, 0.9229], ["O", 0.8399, 0.6158, 0.8365], ["B", 0.6729, 0.0497, 0.9208], ["B", 0.1767, 0.1822, 0.7658], ["O", 0.4676, 0.5652, 0.5016], ["O", 0.3284, 0.8809, 0.7698], ["O", 0.228, 0.2267, 0.4901], ["B", 0.0959, 0.6605, 0.4434], ["B", 0.0928, 0.3289, 0.7196], ["O", 0.5449, 0.0501, 0.9196], ["B", 0.4794, 0.1356, 0.9394], ["O", 0.8844, 0.3872, 0.4061], ["O", 0.3274, 0.7855, 0.9157], ["O", 0.1038, 0.0905, 0.5959], ["B", 0.2213, 0.8569, 0.7849], ["O", 0.8458, 0.3963, 0.99], ["B", 0.2684, 0.1201, 0.9074], ["B", 0.6586, 0.1147, 0.854], ["O", 0.2705, 0.3129, 0.4285], ["O", 0.7806, 0.1906, 0.682], ["O", 0.1572, 0.333, 0.6861], ["B", 0.5955, 0.9391, 0.5218], ["B", 0.9244, 0.7067, 0.8477], ["O", 0.6308, 0.4114, 0.5805], ["B", 0.5309, 0.1653, 0.5159], ["B", 0.7323, 0.5567, 0.9052], ["Al", 0.1796, 0.0763, 0.8369], ["O", 0.3628, 0.0388, 0.4536], ["O", 0.5885, 0.9749, 0.6445], ["O", 0.7322, 0.4573, 0.8044], ["O", 0.4507, 0.5867, 0.7135], ["Al", 0.3811, 0.3148, 0.5693], ["O", 0.7055, 0.1393, 0.6201], ["O", 0.6589, 0.3332, 0.6441], ["O", 0.5391, 0.2069, 0.9662], ["O", 0.0708, 0.7273, 0.4755], ["O", 0.4868, 0.8512, 0.8148], ["O", 0.7446, 0.3013, 0.7569], ["O", 0.8109, 0.7532, 0.5717], ["Al", 0.8424, 0.2279, 0.7256], ["O", 0.6672, 0.5673, 0.4768], ["O", 0.7209, 0.2578, 0.4357], ["O", 0.964, 0.3552, 0.7167], ["O", 0.3736, 0.8502, 0.4058], ["O", 0.7372, 0.0232, 0.9532], ["O", 0.1517, 0.083, 0.7416], ["O", 0.9366, 0.115, 0.7425], ["O", 0.3753, 0.3696, 0.9902], ["B", 0.1005, 0.1629, 0.9527], ["O", 0.6139, 0.4771, 0.7461], ["B", 0.2078, 0.5439, 0.9218], ["B", 0.5873, 0.7274, 0.8847], ["O", 0.4811, 0.2766, 0.6063], ["B", 0.9594, 0.221, 0.8512], ["O", 0.2031, 0.6765, 0.423], ["O", 0.1497, 0.9236, 0.8142], ["O", 0.8808, 0.8754, 0.9885], ["B", 0.7445, 0.6646, 0.473], ["O", 0.0456, 0.7577, 0.6751], ["O", 0.8422, 0.6009, 0.7671], ["B", 0.5656, 0.9082, 0.8406], ["O", 0.7554, 0.7275, 0.4387], ["O", 0.5602, 0.0555, 0.5324], ["O", 0.381, 0.5597, 0.6285], ["O", 0.3419, 0.465, 0.568], ["O", 0.024, 0.9407, 0.7109], ["O", 0.0238, 0.6994, 0.9625], ["O", 0.0441, 0.9413, 0.6412], ["B", 0.6249, 0.9768, 0.4558], ["B", 0.2369, 0.6904, 0.5417], ["O", 0.0262, 0.1285, 0.8456], ["O", 0.0729, 0.1479, 0.662], ["O", 0.8707, 0.7294, 0.7133], ["Al", 0.7333, 0.362, 0.8519], ["B", 0.3778, 0.8222, 0.9499], ["B", 0.5777, 0.8661, 0.6643], ["B", 0.6822, 0.1815, 0.4631], ["B", 0.2864, 0.1671, 0.5205], ["B", 0.3344, 0.5642, 0.5919], ["O", 0.3138, 0.4232, 0.4847], ["O", 0.7135, 0.06, 0.465], ["O", 0.5276, 0.8909, 0.7471], ["O", 0.1924, 0.2758, 0.6212], ["B", 0.5577, 0.5273, 0.7146], ["O", 0.1499, 0.1561, 0.9163], ["B", 0.4529, 0.8753, 0.7782], ["O", 0.2837, 0.5858, 0.8923], ["B", 0.1493, 0.8079, 0.4931], ["B", 0.7357, 0.8523, 0.5737], ["O", 0.6835, 0.6741, 0.9023]]}, "definitions": "The barrier for holes is the channel's valence edge less the insulator's, and that for electrons is the insulator's conduction edge less the channel's. By our own rule, the glass's valence edge passes over one filled level for every 20 anions, which in oxides usually puts it 0.2 to 0.7 eV under the highest, and with nitrogen can put it further. Its conduction edge passes over up to as many empty levels that are spread over fewer than ten atoms.", "run_times": ["r²SCAN and HSE06 on the channel's crystal in our DFT code (8 atoms): 26 s on 16 vCPUs (Intel Xeon).", "melt, quench and vibrations of the glass with PET-MAD, 6 runs (130 atoms): 1,109 to 1,446 s each on 4 vCPUs (Intel Xeon).", "r²SCAN relaxation of the glass in our DFT code, 6 runs (130 atoms): 233 to 2,054 s each on 16 vCPUs (AMD EPYC, Intel Xeon).", "levels of the glass in our DFT code, once with HSE06 and twice with dielectric-dependent PBE0, 6 runs (130 atoms): 219 to 491 s each on 16 vCPUs (AMD EPYC, Intel Xeon).", "melt and quench of the insulator on the channel with PET-MAD, 10 runs (249 atoms): 876 to 1,193 s each on 16 vCPUs (AMD EPYC, Intel Xeon).", "r²SCAN relaxation of the stack in our DFT code, 10 runs (249 atoms): 139 to 665 s each on 16 vCPUs (AMD EPYC, Intel Xeon)."]}